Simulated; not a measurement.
{"formula": "Ba3Bi2O6", "space_group": "I4/mmm", "property": "lattice thermal conductivity", "of": {"temperature_K": 300}, "method": {"name": "harmonic phonons by finite displacements in r²SCAN", "program": "Our DFT code for the forces and phonopy 4.13 for the interpolation, with our own scripts for the force constants and sums", "known_error": "In our tests of r²SCAN, 11 of 136 crystals with a measured structure had an imaginary mode, and in 7 crystals whose lowest mode was at 20i to 73i cm⁻¹, VASP's lay within 9 cm⁻¹ of it."}, "notes": ["Wavevectors q are in the reciprocal axes of the conventional cell.", "The vibrations are calculated without spin–orbit coupling, which can shift them with such heavy atoms."], "caution": "The crystal's structure or ground state is in some doubt; see the notes after the results.", "structure": {"cell": {"a": 4.569, "c": 20.377}, "sites": [["Ba", "2a", 0, 0, 0], ["Ba", "4e", 0, 0, 0.1808], ["Bi", "4e", 0, 0, 0.4067], ["O", "4e", 0, 0, 0.3041], ["O", "8g", 0, 0.5, 0.0927]], "relaxed_in": "r²SCAN", "starting_structure": "a calculated one, made by putting other elements into a structure from the Materials Project or the Crystallography Open Database and relaxing it with the learned potential PET-OMat"}, "values": {"conductivity_W_per_m_K": null}, "ground_state": {"method": "r²SCAN", "program": "our DFT code", "energy_above_hull_meV_per_atom": 42, "magnetic_order": "none"}, "notes_on_the_results": {"notes": ["No conductivity was calculated, since the Boltzmann equation needs every phonon to be real.", "There are imaginary modes at 2 of the 4 wavevectors that were calculated. The lowest calculated mode is 97i cm⁻¹ at q = (1/2, 1/2, 0). It has 87% of its kinetic energy on O and 13% on Ba. O moves furthest. So the crystal would distort at 0 K, unless zero-point motion prevents it. Heat can make such a structure stable, which harmonic phonons can't show.", "The remaining notes are on the crystal's structure and ground state.", "The crystal lies 42 meV per atom above another structure of this formula, one built by analogy with a form of Ba₃Sb₂O₆, in space group P-1.", "At its size, the gap in r²SCAN is typically 20 to 40% too narrow, by our tests, and can be under half the real one."]}, "run_times": {"this_property": ["Our DFT code, r²SCAN single point (11 atoms, 392 k-points): 25 s on 4 vCPUs (AMD EPYC).", "Our DFT code, r²SCAN single point, 33 runs: from 23 s (11 atoms, 392 k-points) to 85 s (22 atoms, 196 k-points) on 16 vCPUs (AMD EPYC), summing to 26 min.", "Our DFT code, r²SCAN DFPT permittivity and Born charges with their ground state (11 atoms, 100 k-points, further k-points of its own for the field's response): 42 s on 16 vCPUs (AMD EPYC).", "phonopy, phonon spectrum and thermal properties from given force constants (11 atoms): 3 s on 4 vCPUs (AMD EPYC).", "phonopy, phonon density of states from given force constants (11 atoms): 2 s on 4 vCPUs (AMD EPYC).", "Together these used 7.3 vCPU-hours."]}}